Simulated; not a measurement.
{"step": "Ru(acac)2(CO)2* → Ru(acac)2(CO)* + CO*", "covered_by": "B*, 18 in the cell, or 10.6 a nm²", "abbreviations": {"acac": "acetylacetonate, C5H7O2"}, "face": "Ru(10-15)", "about": "Part of a network of reactions for the thermal atomic layer deposition of Ru on itself. The slab was cut from the crystal at rev-vdW-DF2's lattice (a = 2.711, c = 4.276 Å), and is 7.2 Å thick, with its lowest 50% of atoms held. It has narrow (0001) terraces, between steps of both close-packed sorts. In rev-vdW-DF2's tests of this slab with Cl, CO and an adatom, a finer k-mesh than the energies' moved an energy of adsorption by up to 0.01 eV (0.6%), a wider cell (where the site was the same) by 0.01 eV (0.6%), and more held layers by 0.13 eV (7.0%), where the percentages are of those energies' mean size.", "method": "Plane-wave PAW DFT in our DFT code. rev-vdW-DF2 made the structures and vibrations, from starts that learned potentials proposed, and r²SCAN+rVV10, optB88-vdW and RPBE are single points on those structures. optB88-vdW is close kin to rev-vdW-DF2, so their agreement shows little. RPBE has no dispersion, so it binds large fragments too weakly, to the slab and to each other. A star marks what is adsorbed. Energies are electronic, with no zero-point energy unless they say so. PET-MAD ran with D3 dispersion. The slab is Ru100, with its lowest 50 atoms held, in a cell of 1.69 nm² by 27.5 Å, with a dipole correction. Its k-mesh is 2×2 shifted for structures and 2×2 shifted for energies, which are extrapolated from a Gaussian smearing of 0.2 eV. Each energy had a search for lower electronic states. rev-vdW-DF2's also tested for a magnet, and the other methods have spin only where it found one. In a bond or a structure the slab's atoms are marked (s) and the layer's (l), and z is from the slab's highest atom under the layer alone. Atoms count as bonded within 1.22 times the sum of their covalent radii plus 0.1 Å, and hollows of different stacking aren't told apart. Wavenumbers are with the slab held still, so by the reduced mass the stretch of a bond to one of its atoms is too low, by up to about half where that atom is much the lighter. The layer is held still too, so the stretch of a heavy atom's bond to one of its light atoms can be several times too low. The layer serves as the surface. Its atoms stay near their places in the lowest arrangement found in which all touch the slab, and none of the slab's moves by over about 1.8 Å. Each energy is taken against that layer alone. Whatever the equation names is added to the whole layer. Whether such a layer would form, or last at a process's temperature, isn't tested here. Each reactant and product is at its lowest found, in a cell of its own with the whole layer.", "the_layer_alone_in_rev-vdW-DF2": {"copies_by_their_bonds": {"B to 5 Ru": 13, "B to 4 Ru": 4, "B to 3 Ru": 1}, "contacts_of_bonding_length_between_copies": {"B–B": 11}, "it_rebuilds_the_face": "It moves atoms of the slab by up to about 1.5 Å."}, "search": "The learned potential PET-MAD began 18 scans and 40 guesses with the bonds half made, and refined the lowest. DFT tried 2 of its lowest paths, and a lower one may exist. Moves between sites are taken to be faster than the step.", "known_errors": ["Against 15 barriers of small molecules on Ru, Rh, Ir and NiAl, derived from measurements (three are those of functionals that match molecular beams, one of them RPBE), the mean absolute error was 0.41 eV (46% of the mean size) in rev-vdW-DF2, 0.50 (55%) in r²SCAN+rVV10, 0.35 (39%) in optB88-vdW and 0.16 (18%) in RPBE. On average rev-vdW-DF2 put the 7 from the gas 0.56 eV (77%) too low, the 5 splittings on the surface 0.29 eV (31%) too low and the 3 recombinations 0.28 eV (22%) too high. In rev-vdW-DF2, 29 differences between them of over 0.2 eV (0.87 on average) were 58% off, and 86% had the right sign. So rev-vdW-DF2 missed our pass mark (0.2 eV and 25%, with differences under 50% off and 85% right in sign). RPBE met it. Trends between faces are barely tested. No measured case had a halogen, a precursor or a large ligand, or was on Mo or a silicide.", "In all 26 whole reactions that were checked against tabulated enthalpies (of metal halides, carbonyls and RuO₄), all four methods put the way from the gaseous precursor to the film too far uphill, by a mean 1.6 to 1.9 eV a molecule (47% to 57% of the mean size). Their spread doesn't show this error, and how it's shared among the steps is unknown.", "That check is of clean faces. Among spectators only two values were checked, water's binding among O on Ru and CO's barrier to burning among O on Rh (with 0.44 of a layer, against the measured 0.5), and the mean absolute error was 0.18 eV (20% of the mean size) in rev-vdW-DF2, 0.33 (37%) in r²SCAN+rVV10, 0.18 (21%) in optB88-vdW and 0.27 (30%) in RPBE. These are too few for a pass.", "A lower arrangement may exist. A fragment that is no step's reactant has seldom had such a start.", "Of 161 random states and tops on covered faces, a search twice as long from another seed found one lower by over 0.1 eV for 29 (18%), by 1.12 eV at most, and only a higher one for 25. It found one for 1 of the 2 that had none.", "In 14 random cases with no spin in the narrower cells, VASP's r²SCAN+rVV10 gave the saddles' heights over their two ends within 0.008 eV of this program's on average (1.0% of their mean size), and 0.04 eV at worst."], "outcome": "The top is a saddle that was converged on DFT's forces, with a negative curvature along its mode. DFT relaxations from its two sides gave the structures before and after it. Those could stop at 0.05 eV/Å, so either may be a shelf and no true minimum. It's the highest point of a path of several stages, not all of which DFT followed. The reactants are still whole on both sides of this saddle, so it only changes how they're bound. ", "top_above_the_reactants_eV": {"covered": {"rev-vdW-DF2": 0.77, "r²SCAN+rVV10": 0.75, "optB88-vdW": 0.77, "RPBE": 0.74, "range": "0.03 eV, 4% of their mean size (0.02 eV without RPBE)"}}, "top_above_the_free_molecule_eV": {"covered": {"rev-vdW-DF2": -2.11, "r²SCAN+rVV10": -2.58, "optB88-vdW": -2.09, "RPBE": 0.69, "range": "3.27 eV, 175% of their mean size (0.49 eV without RPBE)", "signs": "differ, but only by RPBE's"}}, "rates": {"about": "By transition-state theory, at kT/h over the highest in free energy of the top and the two sides, with no tunnelling, diffusion or count of equivalent paths. Where two fragments meet, a constant is per site, and is to be multiplied by both coverages. The adsorbate's atoms vibrate harmonically on a rigid slab, with imaginary modes and those under 50 cm⁻¹ raised to that, which understates the entropy of what is loosely bound. They leave out the layer's own vibrations and the entropy of its arrangements. The products apart have no energy here, so no rise to them is counted.", "°C": [200, 300, 400], "forward": {"rev-vdW-DF2_zero_point_change_to_the_top_eV": -0.06, "rev-vdW-DF2_prefactor_over_the_top_at_300_°C_per_s": "1.6e+13", "log10_rate_constant_per_s": {"rev-vdW-DF2": [5.5, 6.9, 7.9], "r²SCAN+rVV10": [5.7, 7.1, 8.0], "optB88-vdW": [5.5, 6.9, 7.9], "RPBE": [5.8, 7.2, 8.1], "range": [0.3, 0.3, 0.2], "range_without_RPBE": [0.2, 0.2, 0.1]}}, "from_the_gas": {"about": "Of an ideal gas that is trapped at every collision, and then either leaves or takes this step, on 15 sites a nm².", "collisions_per_site_and_s_at_10_Pa": [4300.0, 3900.0, 3600.0], "log10_chance_per_collision": {"rev-vdW-DF2": [0.0, 0.0, 0.0], "r²SCAN+rVV10": [0.0, 0.0, 0.0], "optB88-vdW": [0.0, 0.0, 0.0], "RPBE": [-15.3, -14.1, -13.1], "range": [15.3, 14.1, 13.1], "range_without_RPBE": [0.0, 0.0, 0.0]}}}, "in_rev-vdW-DF2": {"apart": {"Ru(acac)2(CO)2*": "C to 1 Ru (×3); O to 1 Ru"}, "along_the_path": {"before": {"eV_against_the_top_on_the_structures_mesh": -0.6, "parting_Ru1–C32_Å": 1.87, "bonded": "H to 1 Ru; O to 1 Ru (×2); C to 1 Ru (×2)"}, "top": {"eV_against_the_top_on_the_structures_mesh": 0.0, "parting_Ru1–C32_Å": 1.88, "bonded": "O to 1 Ru (×2); C to 1 Ru (×2)"}, "after": {"eV_against_the_top_on_the_structures_mesh": -0.79, "parting_Ru1–C32_Å": 1.87, "bonded": "Ru to 2 Ru; O to 2 Ru; C to 1 Ru (×2); O to 1 Ru"}}, "at_the_top": {"bonds_to_the_slab_Å": {"O7–Ru(s)": [2.02], "C22–Ru(s)": [2.19], "C24–Ru(s)": [2.18], "O29–Ru(s)": [2.15]}, "own_bonds_Å": {"C2–C6": 1.49, "C6–O7": 1.29, "C6–C8": 1.39, "C8–C10": 1.42, "C10–C11": 1.51, "Ru1–O15": 2.09, "C10–O15": 1.28, "C16–C20": 1.5, "Ru1–O21": 2.06, "C20–O21": 1.28, "C20–C22": 1.43, "C22–C24": 1.45, "C24–C25": 1.5, "Ru1–O29": 2.05, "C24–O29": 1.39, "Ru1–C30": 1.82, "C30–O31": 1.16, "Ru1–C32": 1.88, "C32–O33": 1.16}, "bader_charge_e": -0.44, "bader_charges_e": {"Ru1": 1.22, "C2": -0.03, "C6": 0.72, "O7": -1.15, "C8": -0.04, "C10": 0.78, "C11": 0.01, "O15": -1.09, "C16": 0.01, "C20": 0.76, "O21": -1.07, "C22": -0.14, "C24": 0.42, "C25": 0.04, "O29": -1.02, "C30": 0.98, "O31": -1.1, "C32": 0.97, "O33": -1.11}, "work_function_eV": {"the_layer_alone": 5.22, "with_it": 4.52}, "wavenumbers_cm-1": "67i 27 45 49 56 67 74 82 87 92 101 107 112 125 128 157 163 177 185 216 221 226 251 264 276 287 292 356 377 397 420 446 450 467 486 502 507 522 525 532 561 588 606 612 619 637 668 760 776 821 895 920 932 962 975 986 994 1008 1009 1013 1018 1099 1171 1194 1239 1247 1283 1335 1338 1350 1365 1393 1399 1402 1404 1410 1417 1418 1420 1439 1452 1489 1531 1957 2022 2532 2913 2915 2944 2966 2978 2986 3005 3019 3028 3043 3044 3055 3104", "structure_Å": "Ru1 0.00 0.00 2.78; C2 2.73 -4.03 2.64; H3 3.06 -4.41 1.63; H4 3.53 -4.32 3.33; H5 1.79 -4.54 2.93; C6 2.50 -2.56 2.55; O7 1.48 -2.18 1.87; C8 3.35 -1.62 3.14; H9 4.26 -1.98 3.61; C10 3.15 -0.23 3.06; C11 4.30 0.70 3.35; H12 4.35 1.46 2.56; H13 4.10 1.24 4.30; H14 5.25 0.17 3.42; O15 2.06 0.37 2.75; C16 -4.23 0.83 2.54; H17 -4.45 0.51 3.57; H18 -4.79 1.74 2.29; H19 -4.56 0.02 1.86; C20 -2.75 1.02 2.40; O21 -2.05 -0.05 2.54; C22 -2.21 2.34 2.22; H23 -2.83 3.16 2.59; C24 -0.87 2.67 1.80; C25 -0.24 3.95 2.27; H26 0.20 3.79 3.27; H27 0.56 4.27 1.59; H28 -0.99 4.76 2.33; O29 0.08 1.67 1.59; C30 -0.13 0.90 4.36; O31 -0.23 1.48 5.36; C32 -0.12 -1.60 3.75; O33 -0.25 -2.55 4.39; Ru(s) 0.41 -2.13 0.16; Ru(s) -2.16 2.62 0.04; Ru(s) 0.04 0.73 -0.34"}}, "notes": ["On the clean face's lowest proposed path DFT found no saddle, as it only falls towards the products, so there is no top to compare.", "Ru(acac)2(CO)2* is bound differently on the clean face (Ru to 2 Ru; C to 1 Ru (×3); O to 1 Ru (×3); C to 3 Ru), so the two faces' values are of unlike states.", "Ru(acac)2(CO)2* is taken as it lands from the gas, with no full bond from its Ru to the slab. A form with one may be much lower, and may be the one in which it lands on another face."], "doubts": ["Some of these results are doubtful; see the notes after them."], "notes_on_the_results": {"doubts": ["Ru(acac)2(CO)2* moves an atom of the slab or the layer by 0.81 Å, so it doesn't simply lie on the face as that was cut.", "In rev-vdW-DF2 1 of 5 starts of Ru(acac)2(CO)2* on the clean face didn't stay as they were. The lowest of those became Ru(acac)2(CO)* + CO*, 0.40 eV below the given state, which may be short-lived.", "The top moves an atom of the slab or the layer by 0.94 Å, so it doesn't simply lie on the face as that was cut."]}, "run_times": ["a search for a fragment's layers with the learned potential PET-MAD (140 atoms): 4,195 s on 16 vCPUs (Intel Xeon).", "anneals by molecular dynamics, and relaxations with a learned potential, and not DFT (118 atoms): 108 s on one shared H100.", "relaxations with a learned potential, and not DFT (118 atoms): 1 s on one shared H100.", "rev-vdW-DF2 relaxation of a slab in our DFT code, 5 runs (118 atoms): 183 to 514 s each on 16 vCPUs (AMD EPYC, Intel Xeon).", "rev-vdW-DF2 single point on a slab in our DFT code, with a search for lower electronic states, 4 runs (118 to 151 atoms): 131 to 2,154 s each on 16 vCPUs (AMD EPYC, Intel Xeon).", "a search for a fragment's poses with the learned potential PET-MAD (151 atoms): 4,537 s on 16 vCPUs (Intel Xeon).", "a search for a step's saddles with the learned potential PET-MAD (151 atoms): 4,096 s on 16 vCPUs (AMD EPYC).", "rev-vdW-DF2 search for a saddle and its ends in our DFT code, with the learned potential PET-MAD choosing the steps (151 atoms): 22,136 s on 16 vCPUs (Intel Xeon).", "r²SCAN+rVV10 single point on a slab in our DFT code, with a search for lower electronic states, 2 runs (118 to 151 atoms): 407 to 577 s each on 16 vCPUs (AMD EPYC, Intel Xeon).", "optB88-vdW single point on a slab in our DFT code, with a search for lower electronic states, 2 runs (118 to 151 atoms): 115 to 174 s each on 16 vCPUs (AMD EPYC, Intel Xeon).", "RPBE single point on a slab in our DFT code, with a search for lower electronic states, 2 runs (118 to 151 atoms): 81 to 88 s each on 16 vCPUs (AMD EPYC, Intel Xeon).", "rev-vdW-DF2 force constants of an adsorbate by finite differences in our DFT code, 6 runs (151 atoms): 1,395 to 3,970 s each on 16 vCPUs (Intel Xeon)."]}